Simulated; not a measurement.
{"formula": "LiCe2Br6", "space_group": "C2/m", "property": "effective masses", "method": {"name": "r²SCAN+rVV10 without spin–orbit coupling or phonons, as the bare bands' conductivity masses, averaged over each edge's carriers at 300 K", "program": "The DFT code and BoltzTraP2 26.3.1"}, "notes": ["A carrier's mass is the harmonic mean over directions.", "The distance to the next band is the least at one k-point, among the states within 0.1 eV of the edge.", "A density-of-states mass is that of one band with both spins which would hold as many carriers.", "The moments are held in their order, which a real crystal may have lost at 300 K. Another order, even of nearly the same energy, can halve or double a heavy mass.", "Values are capped at 50 mₑ. A heavier mass is only rough, and the interpolation's noise can make it far too light.", "The calculated cell is nearly 2 copies of a smaller one. That folds the bands, so the next band can be the same one, brought from another wavevector.", "The remaining notes are on the crystal's structure and ground state.", "r²SCAN leaves the 4f electron of trivalent Ce at the Fermi level, which can make an insulator a metal. A partly filled 4f shell has several states in r²SCAN, and a calculation can end in one that is up to 0.1 eV per atom above the lowest.", "Beside the open 4f shell of trivalent Ce, Eu or Yb, the gap in r²SCAN+rVV10 usually opens at the 4f levels, and was 4 to 8 times too narrow in our tests on five oxides.", "r²SCAN+rVV10 can choose the wrong magnetic order, or give one to a crystal that really has none."], "caution": "Some of these results are doubtful; see the notes after them.", "values": {"electron_mass_mₑ": 27, "electron_masses_by_direction_mₑ": {"along b": 9.8, "at 20° from the normal to the ab plane": "over 50", "at 20° from a": "over 50"}, "electron_mass_within_layers_mₑ": 18, "electron_density_of_states_mass_mₑ": 12, "effective_density_of_conduction_states_at_300_K_per_cm3": 1.1e+21, "distance_to_the_next_conduction_band_of_its_spin_eV": 0.0, "distance_to_the_conduction_bottom_of_the_other_spin_eV": 0.21, "hole_mass_mₑ": 15, "hole_masses_by_direction_mₑ": {"along b": 6.3, "at 5° from the normal to the bc plane": 44, "at 5° from c": "over 50"}, "hole_mass_within_layers_mₑ": 12, "hole_density_of_states_mass_mₑ": 14, "effective_density_of_valence_states_at_300_K_per_cm3": 1.3e+21, "distance_to_the_next_valence_band_of_its_spin_eV": 0.01, "distance_to_the_valence_top_of_the_other_spin_eV": "over 3"}, "structure": {"cell": {"a": 12.808, "b": 4.006, "c": 11.554, "beta": 110.7}, "sites": [["Li", "2a", 0, 0, 0], ["Ce", "4i", 0.3144, 0, 0.7024], ["Br", "4i", -0.0066, 0, 0.2367], ["Br", "4i", 0.207, 0, 0.1084], ["Br", "4i", 0.3532, 0, 0.4542]], "relaxed_in": "r²SCAN+rVV10", "starting_structure": "a calculated one from the Alexandria database"}, "ground_state": {"method": "r²SCAN+rVV10", "program": "dft", "energy_above_hull_meV_per_atom": 65, "magnetic_order": "ferromagnetic", "kind_of_order_is_decided_in_this_method": false}, "notes_on_the_results": {"notes": ["Electrons: 9.82 mₑ along b, 130 at 20° from the normal to the ab plane and 310 at 20° from a, with a harmonic mean of 26.7. Within the layers the mass runs from 9.82 mₑ along b to 130 at 12° from the normal to the ab plane, with a harmonic mean of 18.3, or 16.4 with the heavier counted as 50. Their density-of-states mass, that of one band with both spins which would hold as many carriers as all their valleys do, is 12.1 mₑ. At the edge's own wavevector, the next band of its spin lies 0.04 eV higher. Among the states within 0.1 eV of the edge, that vertical distance falls to zero. The other spin's edge lies about 0.21 eV higher.", "Holes: 6.34 mₑ along b, 44.4 at 5° from the normal to the bc plane and 68 at 5° from c, with a harmonic mean of 15.4. Within the layers the mass runs from 6.34 mₑ along b to 61 at 12° from the normal to the ab plane, with a harmonic mean of 11.5, or 11.3 with the heavier counted as 50. Their density-of-states mass, that of one band with both spins which would hold as many carriers as all their valleys do, is 13.6 mₑ. At the edge's own wavevector, the next band of its spin lies 0.01 eV lower. Among the states within 0.1 eV of the edge, that vertical distance is no smaller. The other spin's edge lies about 3.45 eV lower.", "The gap of these bands, 0.15 eV, is well under HSE06's, 0.50, so their edges may be other states than the real ones, or have other shapes.", "The conduction band may be cerium's 4f, which r²SCAN misplaces.", "The remaining notes are on the crystal's structure and ground state.", "The magnetic order is undecided, since the lowest states are too close to rank with confidence.", "A distortion to a lower symmetry shifts atoms by up to 0.07 Å, which is averaged out in the structure that is given."], "on_the_method": {"known_error": "We have no test on magnets or on bands as narrow as its electrons' and holes', whose masses depend strongly on the functional, and whose real carriers often hop as small polarons."}}, "run_times": {"this_property": ["r²SCAN+rVV10 single point with band energies, 6 runs (18 atoms, 80 k-points, spin-polarised): from 38 s (bands at 2 k-points) to 4.4 min (bands at 320 k-points) on 16 vCPUs (Intel Xeon), summing to 13 min.", "BoltzTraP2, band interpolation and Boltzmann transport (18 atoms, 16 bands, 587 irreducible k-points): 10 s on 4 vCPUs (AMD EPYC).", "Together these used 3.4 vCPU-hours."]}}